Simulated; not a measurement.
{"series": "O on As in GaAlAs₂", "what_changes": "the dopant's concentration, and with it the shape of its ordered array", "about": "These values are gathered from the members' own records, and the series may have further members that aren't given here. A pair of members is compared in the methods that have both. The methods disagree on it if two put it in opposite orders, each by more than any stated margin, and it's otherwise too close to tell if one is within that margin. Signs are counted likewise. A percentage is null where the mean size is within the margin. Agreement between methods doesn't show that they're right.", "quantities": [{"quantity": "free electrons for each dopant, with holes negative", "methods_and_checks": ["Plane-wave PAW calculations in VASP 6.6.1 (our patched build) of ordered supercells with the undoped lattice, on r²SCAN's structures (with rVV10 in a layered host), with no spin–orbit coupling. Our own script unfolds their bands onto the host's."], "members": [{"member": "1.56% of the As sites (3.4×10²⁰ cm⁻³)", "note": "Another site or form lies close, and the other methods might prefer it. In r²SCAN, TASK and LAK it has a moment. In r²SCAN a band edge isn't well defined. In TASK and LAK other states lie between the host's edges, so the cell's own gap is narrower.", "r²SCAN": 0.0, "TASK": 0.0, "LAK": 0.0}, {"member": "3.12% of the As sites (6.8×10²⁰ cm⁻³)", "note": "It lowers its site's symmetry to the point group m. Another site or form lies close, and the other methods might prefer it. In r²SCAN, TASK and LAK it has a moment. In r²SCAN and LAK a band edge isn't well defined. In TASK other states lie between the host's edges, so the cell's own gap is narrower.", "r²SCAN": 0.0, "TASK": 0.0, "LAK": 0.0}, {"member": "6.25% of the As sites (1.4×10²¹ cm⁻³)", "note": "Another site or form lies close, and the other methods might prefer it. In HSE06, r²SCAN, TASK and LAK it has a moment. In HSE06, r²SCAN, TASK and LAK a band edge isn't well defined.", "HSE06": 0.0, "r²SCAN": 0.0, "TASK": 0.0, "LAK": 0.0}], "agreement": {"margin": 0.15, "all methods": {"on_each_member's_sign": {"agree": 0, "disagree": 0, "too_close_to_tell": 3}, "on_each_pair's_order": {"agree": 0, "disagree": 0, "too_close_to_tell": 3}}, "TASK against r²SCAN": {"on_each_member's_sign": {"agree": 0, "disagree": 0, "too_close_to_tell": 3}, "on_each_pair's_order": {"agree": 0, "disagree": 0, "too_close_to_tell": 3}, "mean_difference": 0.0, "mean_absolute_difference_as_percent_of_the_mean_size": null, "mean_absolute_difference_in_changes_between_members_as_percent_of_their_mean_size": null}, "LAK against r²SCAN": {"on_each_member's_sign": {"agree": 0, "disagree": 0, "too_close_to_tell": 3}, "on_each_pair's_order": {"agree": 0, "disagree": 0, "too_close_to_tell": 3}, "mean_difference": 0.0, "mean_absolute_difference_as_percent_of_the_mean_size": null, "mean_absolute_difference_in_changes_between_members_as_percent_of_their_mean_size": null}}}, {"quantity": "the gap between the cell's own filled and empty bands, at the undoped lattice, in eV", "methods_and_checks": ["Plane-wave PAW calculations in VASP 6.6.1 (our patched build) of ordered supercells with the undoped lattice, on r²SCAN's structures (with rVV10 in a layered host), with no spin–orbit coupling. Our own script unfolds their bands onto the host's. It's over the k-points that were run, and counts the dopant's own bands. It's negative where they overlap, and isn't given where the carriers are clearly free or a band is partly filled. "], "members": [{"member": "1.56% of the As sites (3.4×10²⁰ cm⁻³)", "note": "Another site or form lies close, and the other methods might prefer it. In r²SCAN, TASK and LAK it has a moment. In r²SCAN a band edge isn't well defined. In TASK and LAK other states lie between the host's edges, so the cell's own gap is narrower.", "r²SCAN": 0.078, "TASK": 0.501, "LAK": 0.385}, {"member": "3.12% of the As sites (6.8×10²⁰ cm⁻³)", "note": "It lowers its site's symmetry to the point group m. Another site or form lies close, and the other methods might prefer it. In r²SCAN, TASK and LAK it has a moment. In r²SCAN and LAK a band edge isn't well defined. In TASK other states lie between the host's edges, so the cell's own gap is narrower.", "r²SCAN": 0.092, "TASK": 0.669, "LAK": 0.333}, {"member": "6.25% of the As sites (1.4×10²¹ cm⁻³)", "note": "Another site or form lies close, and the other methods might prefer it. In HSE06, r²SCAN, TASK and LAK it has a moment. In HSE06, r²SCAN, TASK and LAK a band edge isn't well defined.", "HSE06": 0.124, "r²SCAN": -0.057, "TASK": 0.476, "LAK": 0.271}], "agreement": {"margin": 0.01, "all methods": {"on_each_member's_sign": {"agree": 2, "disagree": 1}, "on_each_pair's_order": {"agree": 2, "disagree": 1}}, "TASK against r²SCAN": {"on_each_member's_sign": {"agree": 2, "disagree": 1}, "on_each_pair's_order": {"agree": 3, "disagree": 0}, "mean_difference": 0.511, "mean_absolute_difference_as_percent_of_the_mean_size": 675.3, "mean_absolute_difference_in_changes_between_members_as_percent_of_their_mean_size": 103.4}, "LAK against r²SCAN": {"on_each_member's_sign": {"agree": 2, "disagree": 1}, "on_each_pair's_order": {"agree": 2, "disagree": 1}, "mean_difference": 0.292, "mean_absolute_difference_as_percent_of_the_mean_size": 385.9, "mean_absolute_difference_in_changes_between_members_as_percent_of_their_mean_size": 58.4}}}, {"quantity": "the change in the gap between the host's band edges, at the undoped lattice, in eV", "methods_and_checks": ["Plane-wave PAW calculations in VASP 6.6.1 (our patched build) of ordered supercells with the undoped lattice, on r²SCAN's structures (with rVV10 in a layered host), with no spin–orbit coupling. Our own script unfolds their bands onto the host's. None of these functionals has the carriers' dynamical screening, which narrows a real doped crystal's gap, and only the hybrid has part of their exchange. The gap's narrowing by carriers missed our check: for Si in β-Ga₂O₃ and Zn in GaAs, HSE06 gave only about 12% of that inferred from measurements, and the meta-GGAs about 5%. For 11 isovalent dopants in tetrahedral hosts and In₂O₃, HSE06's change of gap, with the lattice free, always had the measured sign, and a median error of 0.02 eV, or 18% (15 to 34% in the meta-GGAs). It missed our check on the differences between one host's dopants. The array's shape matters. For 147 dopants in two shapes of cell, scaled to one concentration, r²SCAN's change of gap differed by a median of 0.012 eV (28% of it), and for one in ten by over 0.04 eV, or more than its own size. The edges are the host's own, at Γ and at R, and each is the mean of any states that the dopant splits, at one k-point of the cell. Its own states, a split-off one or another valley may lie further into the gap."], "members": [{"member": "1.56% of the As sites (3.4×10²⁰ cm⁻³)", "note": "Another site or form lies close, and the other methods might prefer it. In r²SCAN, TASK and LAK it has a moment. In r²SCAN a band edge isn't well defined. In TASK and LAK other states lie between the host's edges, so the cell's own gap is narrower.", "TASK": 0.064, "LAK": 0.092}, {"member": "3.12% of the As sites (6.8×10²⁰ cm⁻³)", "note": "It lowers its site's symmetry to the point group m. Another site or form lies close, and the other methods might prefer it. In r²SCAN, TASK and LAK it has a moment. In r²SCAN and LAK a band edge isn't well defined. In TASK other states lie between the host's edges, so the cell's own gap is narrower.", "TASK": 0.068}, {"member": "6.25% of the As sites (1.4×10²¹ cm⁻³)", "note": "Another site or form lies close, and the other methods might prefer it. In HSE06, r²SCAN, TASK and LAK it has a moment. In HSE06, r²SCAN, TASK and LAK a band edge isn't well defined."}]}, {"quantity": "the change in the gap once the lattice is free, in eV", "methods_and_checks": ["Plane-wave PAW calculations in VASP 6.6.1 (our patched build) of ordered supercells with the undoped lattice, on r²SCAN's structures (with rVV10 in a layered host), with no spin–orbit coupling. Our own script unfolds their bands onto the host's. None of these functionals has the carriers' dynamical screening, which narrows a real doped crystal's gap, and only the hybrid has part of their exchange. The gap's narrowing by carriers missed our check: for Si in β-Ga₂O₃ and Zn in GaAs, HSE06 gave only about 12% of that inferred from measurements, and the meta-GGAs about 5%. For 11 isovalent dopants in tetrahedral hosts and In₂O₃, HSE06's change of gap, with the lattice free, always had the measured sign, and a median error of 0.02 eV, or 18% (15 to 34% in the meta-GGAs). It missed our check on the differences between one host's dopants. The array's shape matters. For 147 dopants in two shapes of cell, scaled to one concentration, r²SCAN's change of gap differed by a median of 0.012 eV (28% of it), and for one in ten by over 0.04 eV, or more than its own size. The edges are the host's own, at Γ and at R, and each is the mean of any states that the dopant splits, at one k-point of the cell. Its own states, a split-off one or another valley may lie further into the gap. To that is added the undoped host's change of gap, in r²SCAN, under the strain that would free the doped cell."], "members": [{"member": "1.56% of the As sites (3.4×10²⁰ cm⁻³)", "note": "Another site or form lies close, and the other methods might prefer it. In r²SCAN, TASK and LAK it has a moment. In r²SCAN a band edge isn't well defined. In TASK and LAK other states lie between the host's edges, so the cell's own gap is narrower.", "TASK": 0.067, "LAK": 0.095}, {"member": "3.12% of the As sites (6.8×10²⁰ cm⁻³)", "note": "It lowers its site's symmetry to the point group m. Another site or form lies close, and the other methods might prefer it. In r²SCAN, TASK and LAK it has a moment. In r²SCAN and LAK a band edge isn't well defined. In TASK other states lie between the host's edges, so the cell's own gap is narrower.", "TASK": 0.074}, {"member": "6.25% of the As sites (1.4×10²¹ cm⁻³)", "note": "Another site or form lies close, and the other methods might prefer it. In HSE06, r²SCAN, TASK and LAK it has a moment. In HSE06, r²SCAN, TASK and LAK a band edge isn't well defined."}]}, {"quantity": "the lattice's mean linear strain over the dopants' density, in Å³", "methods_and_checks": ["r²SCAN in VASP 6.6.1 (our patched build): the stress of an ordered supercell, relaxed at the undoped lattice, over the host's stiffness. Against measured lattices, for 17 dopants in Si, Ge, diamond, GaAs, GaSb and two oxides, the median error in the strain over the dopants' density was 0.25 Å³, or 9%, with every sign right, which passed our check. In those oxides, Nb's in SrTiO₃ was 1% too large, and Sn's in In₂O₃ 37% too small. It has no layered host."], "members": [{"member": "1.56% of the As sites (3.4×10²⁰ cm⁻³)", "note": "Another site or form lies close, and the other methods might prefer it. In r²SCAN, TASK and LAK it has a moment. In r²SCAN a band edge isn't well defined. In TASK and LAK other states lie between the host's edges, so the cell's own gap is narrower.", "r²SCAN": -3.31}, {"member": "3.12% of the As sites (6.8×10²⁰ cm⁻³)", "note": "It lowers its site's symmetry to the point group m. Another site or form lies close, and the other methods might prefer it. In r²SCAN, TASK and LAK it has a moment. In r²SCAN and LAK a band edge isn't well defined. In TASK other states lie between the host's edges, so the cell's own gap is narrower.", "r²SCAN": -2.96}, {"member": "6.25% of the As sites (1.4×10²¹ cm⁻³)", "note": "Another site or form lies close, and the other methods might prefer it. In HSE06, r²SCAN, TASK and LAK it has a moment. In HSE06, r²SCAN, TASK and LAK a band edge isn't well defined.", "r²SCAN": -3.49}]}]}